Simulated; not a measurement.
{"formula": "WMoSeS3", "space_group": "P3m1", "property": "dielectric response", "method": {"name": "r²SCAN perturbation theory for the field, and r²SCAN+rVV10 finite displacements for the vibrations, at 0 K", "program": "dft", "known_error": "In our tests against measurements, in r²SCAN, electronic permittivities over 5, in transition metals' compounds, were typically 16% too high (12 crystals), and static ones under 20 in those compounds were 13% off (10, mostly measured at room temperature)."}, "notes": ["In our tests on crystals that have gaps under 1.5 eV and no Pb or Bi, the electronic permittivity was up to 40% off.", "The indices and the reflectance, at normal incidence, hold well below the gap and above the vibrations, and the polarisability is by Clausius and Mossotti's relation. A single permittivity is a mean over directions, and the single index and the reflectance follow from the mean electronic permittivity. The principal indices are listed lowest first, and the birefringence is their spread.", "Tensors have x along a and y in the plane of a and b, and a Born tensor is that of the atom at its site's listed position, with a row for each direction of the field. An element's sites are numbered in the structure's order.", "The listed frequencies are harmonic, at Γ and transverse, with each degenerate set given once. Stability away from Γ wasn't calculated.", "The static permittivity is for a cell that keeps its shape, so it leaves out any part from a piezoelectric strain.", "The values leave out spin–orbit coupling."], "caution": "Some of these results are doubtful; see the notes after them.", "values": {"static_permittivity": 11.7, "electronic_permittivity": 11.6, "ionic_permittivity": 0.12, "refractive_index": 3.4, "principal_refractive_indices": [2.416, 3.797, 3.797], "birefringence": 1.381, "reflectance_below_the_gap": 0.297, "electronic_polarisability_Å3_per_formula_unit": 20.9, "static_permittivity_tensor": [[14.6, 0, 0], [0, 14.6, 0], [0, 0, 5.86]], "electronic_permittivity_tensor": [[14.4, 0, 0], [0, 14.4, 0], [0, 0, 5.84]], "born_charges_e": [{"site": "W1", "mean": -0.39, "tensor": [[-0.39, 0, 0], [0, -0.39, 0], [0, 0, -0.38]]}, {"site": "W2", "mean": -0.39, "tensor": [[-0.39, 0, 0], [0, -0.39, 0], [0, 0, -0.38]]}, {"site": "Mo1", "mean": -0.73, "tensor": [[-0.83, 0, 0], [0, -0.83, 0], [0, 0, -0.53]]}, {"site": "Mo2", "mean": -1.35, "tensor": [[-1.75, 0, 0], [0, -1.75, 0], [0, 0, -0.56]]}, {"site": "Se1", "mean": 0.66, "tensor": [[0.87, 0, 0], [0, 0.87, 0], [0, 0, 0.25]]}, {"site": "Se2", "mean": 0.67, "tensor": [[0.87, 0, 0], [0, 0.87, 0], [0, 0, 0.27]]}, {"site": "S1", "mean": 0.19, "tensor": [[0.19, 0, 0], [0, 0.19, 0], [0, 0, 0.18]]}, {"site": "S2", "mean": 0.19, "tensor": [[0.2, 0, 0], [0, 0.2, 0], [0, 0, 0.18]]}, {"site": "S3", "mean": 0.19, "tensor": [[0.19, 0, 0], [0, 0.19, 0], [0, 0, 0.18]]}, {"site": "S4", "mean": 0.37, "tensor": [[0.42, 0, 0], [0, 0.42, 0], [0, 0, 0.27]]}, {"site": "S5", "mean": 0.38, "tensor": [[0.42, 0, 0], [0, 0.42, 0], [0, 0, 0.31]]}, {"site": "S6", "mean": 0.2, "tensor": [[0.19, 0, 0], [0, 0.19, 0], [0, 0, 0.21]]}], "infrared_active_frequencies_cm-1": [17, 19, 27, 31, 34, 47, 172, 248, 283, 293, 294, 295, 351, 351, 362, 379, 411, 420, 423, 434, 436, 467], "permittivity_that_each_adds": [0.0, 0.0, 0.0, 0.0, 0.0, 0.0, 0.0, 0.0, 0.0, 0.0, 0.0, 0.08, 0.01, 0.0, 0.0, 0.02, 0.0, 0.0, 0.0, 0.0, 0.0, 0.0], "other_optical_frequencies_cm-1": [], "highest_polar_longitudinal_frequency_cm-1": 468}, "structure": {"cell": {"a": 3.201, "c": 25.276}, "sites": [["W", "1a", 0, 0, 0], ["W", "1b", "1/3", "2/3", 0.2461], ["Mo", "1a", 0, 0, 0.4917], ["Mo", "1b", "1/3", "2/3", 0.7455], ["Se", "1a", 0, 0, 0.6784], ["Se", "1a", 0, 0, 0.8125], ["S", "1a", 0, 0, 0.1847], ["S", "1a", 0, 0, 0.3075], ["S", "1b", "1/3", "2/3", 0.0614], ["S", "1b", "1/3", "2/3", 0.4305], ["S", "1b", "1/3", "2/3", 0.5529], ["S", "1b", "1/3", "2/3", 0.9386]], "relaxed_in": "r²SCAN+rVV10", "starting_structure": "a calculated one from the Alexandria database"}, "ground_state": {"method": "r²SCAN+rVV10", "program": "dft", "energy_above_hull_meV_per_atom": 10, "magnetic_order": "none"}, "notes_on_the_results": {"notes": ["The least direct gap is only 0.99 eV in r²SCAN+rVV10, whose gaps are usually too narrow, so the electronic permittivity and the figures that grow with it may be too large. In our tests r²SCAN's ε∞ was 7% above measurement in GaAs, but 29% in Cu₂O, whose band edge has d states.", "Of the 0.12 that the ions add to the mean permittivity, 0.08 comes from the vibration at 295 cm⁻¹ (kinetic energy 61% Mo and 37% Se) and 0.02 from that at 379 cm⁻¹ (60% S and 40% Mo). The polar vibrations' mean frequency, weighted by what each adds and taken over inverse squares, is 313 cm⁻¹. That leaves out those under 295 cm⁻¹, which together add under 0.01.", "The lowest optical vibration's kinetic energy is 38% W, 30% Se, 18% Mo and 13% S, and the highest one's 61% S and 39% Mo.", "The lowest frequency is too near zero to tell whether the crystal would distort, since for such a vibration a real one under 20 cm⁻¹ can't be told from an imaginary one.", "The remaining notes are on the crystal's structure and ground state.", "At its size, the gap in r²SCAN+rVV10 is typically 20 to 40% too narrow, by our tests, and can be under half the real one."]}, "run_times": {"this_property": ["r²SCAN+rVV10 finite-difference Γ-point phonons with their ground state (12 atoms, 144 k-points): 2.0 min on 16 vCPUs (AMD EPYC).", "r²SCAN DFPT permittivity and Born charges with their ground state (12 atoms, 144 k-points, further k-points of its own for the field's response): 33 s on 16 vCPUs (AMD EPYC).", "Together these used 41 vCPU-minutes."]}}